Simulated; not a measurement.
{"formula": "CrNpCl6", "space_group": "C2/m", "property": "band gap", "method": {"name": "HSE06, without phonons or spin–orbit coupling", "program": "dft", "known_error": "We have no test on such magnets, and in our tests on four magnetic dioxides of actinides HSE06 missed the measured gap by 0.3 eV on average."}, "notes": ["HSE06 can hold up moments and open a false gap in a compound that is really a metal, as many with one d electron or a mixed valence are.", "HSE06 with spin–orbit coupling isn't set up here for magnets.", "Spin–orbit coupling, which is left out, splits a partly filled f shell, and may change this gap markedly.", "Coordinates of k are in the reciprocal axes of the conventional cell.", "The remaining notes are on the crystal's structure and ground state.", "A partly filled 5f shell has several states in r²SCAN, and a calculation can end in one that is up to 0.1 eV per atom above the lowest, with another gap and another ranking of the magnetic orders.", "The ground state's moments on neptunium are the spins alone, without the orbital moments that spin–orbit coupling brings. The real moments on neptunium, and their order, may be quite different, or they may vanish.", "r²SCAN puts the filled 5f levels of neptunium too high and the empty ones too low, so the real gap may be much wider than r²SCAN's, as it was by 1.5 to 2 eV in our tests of three dioxides.", "r²SCAN+U+rVV10 can choose the wrong magnetic order, or give one to a crystal that really has none."], "caution": "The crystal's structure or ground state is in some doubt; see the notes after the results.", "structure": {"cell": {"a": 6.411, "b": 10.584, "c": 6.275, "beta": 105.71}, "sites": [["Cr", "2a", 0, 0, 0], ["Np", "2d", 0, 0.5, 0.5], ["Cl", "4i", 0.2513, 0, 0.7802], ["Cl", "8j", 0.2058, 0.1584, 0.231]], "relaxed_in": "r²SCAN+U+rVV10 (U = 1 eV on Cr)", "starting_structure": "a calculated one from the Alexandria database"}, "values": {"band_gap_eV": 1.31, "gap_type": "direct", "valence_top_at": "Γ", "conduction_bottom_at": "Γ", "least_direct_gap_eV": 1.31, "band_gap_with_spin_orbit_eV": null, "sizes_of_the_largest_moments_within_atomic_spheres_μB": {"Np": 3.64, "Cr": 2.82}}, "ground_state": {"method": "r²SCAN+U+rVV10", "program": "dft", "energy_above_hull_meV_per_atom": 107, "band_gap_eV": 0.19, "band_gap_with_spin_orbit_eV": 0.0, "magnetic_order": "ferromagnetic", "kind_of_order_is_decided_in_this_method": false}, "notes_on_the_results": {"notes": ["Both edges belong to the majority spin.", "The conduction bands are as low at the zone-boundary point k = (0.5, 0.5, −0.5), to within 0.01 eV.", "The remaining notes are on the crystal's structure and ground state.", "The magnetic order is undecided, since the lowest states are too close to rank with confidence."]}, "run_times": {"this_property": ["HSE06 single point with band energies, 3 runs (8 atoms, 36 k-points, spin-polarised): from 2.8 min (bands at 7 k-points) to 3.3 min (bands at 5 k-points) on 16 vCPUs (Intel Xeon), summing to 9.2 min.", "PBEsol+U single point, 3 runs (8 atoms, 18 k-points, spin-polarised): 8 to 49 s each on 4 vCPUs (Intel Xeon), summing to 79 s.", "PBEsol+U search for the lowest filling of the orbitals (8 atoms, 18 k-points, spin-polarised, light settings): 2.0 min on 4 vCPUs (Intel Xeon).", "Together these used 2.7 vCPU-hours."]}}